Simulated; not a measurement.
{"formula": "SrTi4O8", "space_group": "P-1", "property": "orbital make-up of the electronic states", "method": {"name": "r²SCAN+U (U = 1.4 eV on Ti), with Löwdin's projections of the states", "program": "our DFT code", "known_error": "In our tests on eleven compounds of Cr to Ni, VASP's U, which acts on other orbitals than our DFT code's, gave the d states 1 to 9 points more of the valence edge, in one made the lowest empty state another band's, and moved the d states' centre up by up to 0.4 eV and the anion's p down by up to 0.6 in the five where those were compared, while another choice of orbitals often changes a share by 10 to 60% of itself."}, "notes": ["Our DFT code projects the states on free atoms' orbitals, made orthogonal by Löwdin's method, and our own script averages over energy, so counts and shares are approximate.", "A shell's centre is the mean energy of the middle 80% of its filled states, over all its element's atoms, and its marks are the means around their 10% and 90% points. Its count includes its share of the bonds, so a formally empty shell has one too.", "What a shell has below the lowest energy that is counted, as in the 2s bands of N, O and F, is left out, so its count can be short.", "Energies are from the valence-band top, and states are counted down to −12 eV. A shell may have gaps between its marks, so its centre is a mean and needn't be a level. Weight in a distant band can pull a mark far out, and the centre too.", "The U lowers the filled states of the shell that it acts on and raises the empty ones, so these figures depend on its size.", "The shares of the highest filled and the lowest empty state are means over any states that are degenerate with them. Those within 0.3 eV can differ, since a flatter band nearby can outweigh that state.", "The rest of the states lies in shells that aren't named, such as most elements' outer s, or in no orbital, as between the atoms. Most metals' empty p shells aren't projected on, so their neighbours' counts and shares take in part of that weight.", "The empty d shell of Sr is projected on for the shares, and not for the counts.", "The d shell of Sr is wide enough to take in part of the neighbours' states, so its weight in the filled states can be too high.", "The remaining notes are on the crystal's structure and ground state.", "r²SCAN+U can choose the wrong magnetic order, or give one to a crystal that really has none.", "A U can give moments to a compound with one d electron that really has none, as it does the metal SrVO₃, and VO₂, whose ions really pair.", "With a U, an order of the d orbitals can distort a crystal far more than it really does."], "caution": "The crystal's structure or ground state is in some doubt; see the notes after the results.", "structure": {"cell": {"a": 6.006, "b": 6.022, "c": 6.625, "alpha": 63.21, "beta": 78.73, "gamma": 60.62}, "sites": [["Sr", "1a", 0, 0, 0], ["Ti", "2i", 0.0101, 0.7191, 0.553], ["Ti", "2i", 0.4984, 0.2485, 0.5053], ["O", "2i", 0.155, 0.3245, 0.6807], ["O", "2i", 0.1575, 0.8432, 0.6777], ["O", "2i", 0.3058, 0.6842, 0.342], ["O", "2i", 0.319, 0.1868, 0.328]], "relaxed_in": "r²SCAN+U (U = 1.4 eV on Ti)", "starting_structure": "a calculated one from the Alexandria database"}, "values": {"filled_shells": {"Ti 3d": {"electrons_per_atom": 2.0, "centre_eV": -4.62, "lower_mark_eV": -6.5, "upper_mark_eV": -0.1}, "O 2p": {"electrons_per_atom": 5.0, "centre_eV": -4.89, "lower_mark_eV": -6.4, "upper_mark_eV": -3.5}}, "shares_within_0.3_eV_of_the_valence_band_top_percent": {"Ti 3d": 85, "O 2p": 13, "the rest": 2}, "shares_within_0.3_eV_of_the_conduction_band_bottom_percent": {"Ti 3d": 83, "O 2p": 12, "Sr 4d": 2, "the rest": 4}, "shares_of_the_highest_filled_state_percent": {"Ti 3d": 84, "O 2p": 14, "the rest": 1}, "shares_of_the_lowest_empty_state_percent": {"Ti 3d": 84, "O 2p": 9, "Sr 4d": 3, "the rest": 4}}, "ground_state": {"method": "r²SCAN+U", "program": "our DFT code", "energy_above_hull_meV_per_atom": 78, "magnetic_order": "antiferromagnetic"}, "notes_on_the_results": {"notes": ["The remaining notes are on the crystal's structure and ground state.", "The crystal's relaxation began in space group C2/m with 13 atoms in the primitive cell, and didn't keep that symmetry.", "Against the structure on which the magnetic orders were first compared, the lowest one's relaxation shifts atoms by up to 0.07 Å.", "The electrons with a U may settle in several states, and this is the lowest that a search found in this cell."]}, "run_times": {"this_property": ["Our DFT code, r²SCAN+U single point with density of states, 2 runs (26 atoms, 75 k-points, 540-point k-mesh for the density of states, spin-polarised): 7.3 to 7.6 min each on 16 vCPUs (AMD EPYC).", "Of these, the runs added for the analysis of the shells (methods run: r²SCAN+U) used 1.9 vCPU-hours.", "Of these, the runs added for the analysis of the band edges (methods run: r²SCAN+U) used 2.0 vCPU-hours.", "A calculation may also rest on runs that weren't added for it."]}}